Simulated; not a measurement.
{"formula": "La2PtCu5", "space_group": "Cmcm", "property": "optical response and colour of a metal", "method": {"name": "r²SCAN", "program": "dft", "known_error": "In our tests on 21 metals, its reflectance near 633 nm missed the measured one by 4 percentage points in the median, but by 19 to 28 in copper, TiN and AuAl₂, and in an earlier test by 38 in VN."}, "notes": ["The spectrum is that of independent particles, without local fields or spin–orbit coupling. The free electrons' damping isn't calculated, but taken as 0.1 eV. The transitions between bands are smeared by 0.1 eV, and their lifetimes, which would smooth peaks and dips, are left out.", "A reflectance is a flat surface's at normal incidence, and the colour is that of its mirror reflection in daylight. They and ε are means over polarisations. The film is free-standing and has that mean ε, and the sunlight is AM1.5G. The sphere is far smaller than the wavelength, and a value for a range is a mean over photon energy. The dip is the lowest clear local minimum from 390 to 750 nm, and its place is only rough.", "r²SCAN puts the filled d bands of Cu too high, so any transitions from them begin too low, in a true metal by some tenths of an eV. r²SCAN misplaces the f levels of La, so the transitions from or to them are unreliable.", "The lowest plasmon is taken as the first energy at which ε₁ rises through zero with an ε₂ under 2, or under 5 if that zero is sharp. The strongest peak of energy loss can lie far higher. Over 8 eV ε₁ often grazes zero, so the plasmon can be many eV wide, and another zero could have counted. Its energy hasn't been tested against measurement."], "values": {"unscreened_plasma_energy_of_free_electrons_eV": 3.48, "least_unscreened_plasma_energy_over_polarisations_eV": 2.39, "polarisation_of_plasmon_and_onset": "along a", "lowest_plasmon_eV": 11.82, "interband_onset_eV": null, "reflectance_percent": {"450 nm": 48, "550 nm": 48, "633 nm": 58, "650 nm": 59}, "permittivity_at_633_nm": {"ε1": -5.6, "ε2": 13}, "dip_in_reflectance": {"wavelength_nm": 520, "reflectance_percent": 46}, "interband_ε2": {"0.5 eV": 92, "0.75 eV": 57, "1 eV": 42, "1.25 eV": 30, "1.5 eV": 20, "2 eV": 13, "3 eV": 13, "5 eV": 6.1}, "plasmonic_quality_−ε1/ε2_at_633_nm": 0.42, "colour_CIELAB": {"L*": 76, "a*": 6, "b*": 2, "C*": 7}, "sunlight_absorbed_by_an_opaque_piece_percent": 38, "daylight_through_a_10_nm_film_percent": 34, "width_of_hyperbolic_range_eV": 0.0, "absorption_of_a_small_sphere_in_water_um2_per_um3": {"400 to 700 nm": 20, "700 to 1350 nm": 5.1}, "mean_interband_ε2_from_800_to_2500_nm": 44}, "structure": {"cell": {"a": 4.165, "b": 15.731, "c": 8.978}, "sites": [["La", "4a", 0, 0, 0], ["La", "4c", 0, 0.2017, 0.25], ["Pt", "4c", 0, 0.5611, 0.25], ["Cu", "4c", 0, 0.3955, 0.25], ["Cu", "8f", 0, 0.1771, 0.6173], ["Cu", "8f", 0, 0.3378, 0.5119]], "relaxed_in": "r²SCAN", "starting_structure": "a calculated one from the Alexandria database"}, "ground_state": {"method": "r²SCAN", "program": "dft", "energy_above_hull_meV_per_atom": 59, "magnetic_order": "none"}, "notes_on_the_results": {"notes": ["The free electrons' plasma energy is 3.48 eV (4.0 along a, 2.4 along b and 3.8 along c). The plasmon is given for light polarised along a, where the crystal conducts best. That polarisation's ε₁ first rises through zero at 2.39 eV, but with an ε₂ of 11 that is too damped to count as a plasmon. The lowest zero that is sharp, or has little loss, is the plasmon at 11.82 eV.", "For light polarised along a, the ε₂ of the transitions between bands is already over 1 at 0.3 eV, the lowest energy that is looked at, so no onset is given. A clear window, in which it stays under 1 just above the plasmon, is looked for only where the plasmon lies under 5 eV.", "At 633 nm, depending on the polarisation, it reflects 60% along a, 58% along b and 54% along c, a contrast of 6 points.", "The absorption of a small sphere of it in water has no strong, clear peak between 0.5 and 5 eV, but rises to 85 μm² per μm³ by 5 eV. The sphere's plasmon needs ε₁ near −3.5 and a small ε₂.", "From 2.30 eV to 2.89 eV, ε₁ is negative for one polarisation and positive for another. But to count as hyperbolic it has to be larger in size than ε₂ in both, and no such range is 0.05 eV wide. Within that stretch it comes nearest at 2.76 eV, where ε is 1.2 + 13i along a, −2.0 + 13i along b and −0.25 + 13i along c."]}, "run_times": {"this_property": ["r²SCAN single point with independent-particle optics (16 atoms, 270 k-points, 282 bands, k·p interpolation between the k-points): 4.4 min on 16 vCPUs (Intel Xeon)."]}}